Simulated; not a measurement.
{"formula": "Mn6O5F7", "space_group": "P1", "property": "electric field gradients and quadrupole couplings", "method": {"name": "r²SCAN+U (U = 1.7 eV on Mn)", "program": "dft", "known_error": "In our tests on 74 crystals, none a known magnet or with a U, 83 quadrupole couplings lay typically 10% from the measured ones, but small ones can be far off, and in four salts with nearly degenerate d orbitals Fe's Mössbauer splittings were mostly 1.6 to 3 times too large."}, "notes": ["The gradients are for atoms at rest. Vzz is the tensor's principal value of largest size. A coupling is the size of eQVzz/h, for the isotope's tabulated quadrupole moment Q (Stone, IAEA, INDC(NDS)-0833, 2021). A site's number counts its element's sites in the structure's order.", "The gradients are those of the magnetic state, whose order, uneven filling of the orbitals or slight distortion can give a site a gradient or an asymmetry that the structure's symmetry forbids. Where it makes a site's atoms differ, the largest is given. An NQR line leaves out the hyperfine field of that order, which would split it.", "The remaining notes are on the crystal's structure and ground state.", "In our tests on five chlorides and bromides, the gap in r²SCAN with a U was up to 1.5 eV too narrow. We have tested no fluoride, whose gap may be several eV too narrow.", "r²SCAN+U can choose the wrong magnetic order, or give one to a crystal that really has none."], "caution": "Some of these results are doubtful; see the notes after them.", "values": {"sites": {"Mn1": {"Vzz_1e21_V_per_m2": 3.98, "asymmetry": 0.06, "Vzz_axis": "at 51° to its shortest bond (to O)", "isotope": "55Mn", "quadrupole_coupling_size_MHz": 31.8, "highest_NQR_line_MHz": 9.53}, "Mn2": {"Vzz_1e21_V_per_m2": -1.86, "asymmetry": 0.54, "Vzz_axis": "at 79° to its shortest bond (to O)", "isotope": "55Mn", "quadrupole_coupling_size_MHz": 14.9, "highest_NQR_line_MHz": 4.24}, "Mn3": {"Vzz_1e21_V_per_m2": -2.25, "asymmetry": 0.52, "Vzz_axis": "at 77° to its shortest bond (to O)", "isotope": "55Mn", "quadrupole_coupling_size_MHz": 18.0, "highest_NQR_line_MHz": 5.15}, "Mn4": {"Vzz_1e21_V_per_m2": -1.54, "asymmetry": 0.84, "Vzz_axis": "at 82° to its shortest bond (to O)", "isotope": "55Mn", "quadrupole_coupling_size_MHz": 12.3, "highest_NQR_line_MHz": 3.34}, "Mn5": {"Vzz_1e21_V_per_m2": -1.57, "asymmetry": 0.43, "Vzz_axis": "along its bonds to F and O", "isotope": "55Mn", "quadrupole_coupling_size_MHz": 12.6, "highest_NQR_line_MHz": 3.65}, "Mn6": {"Vzz_1e21_V_per_m2": -3.1, "asymmetry": 0.9, "Vzz_axis": "at 51° to its shortest bond (to O)", "isotope": "55Mn", "quadrupole_coupling_size_MHz": 24.8, "highest_NQR_line_MHz": 6.66}, "O1": {"Vzz_1e21_V_per_m2": -9.89, "asymmetry": 0.36, "isotope": "17O", "quadrupole_coupling_size_MHz": 6.12, "highest_NQR_line_MHz": 1.79}, "O2": {"Vzz_1e21_V_per_m2": -10.8, "asymmetry": 0.26, "isotope": "17O", "quadrupole_coupling_size_MHz": 6.71, "highest_NQR_line_MHz": 1.99}, "O3": {"Vzz_1e21_V_per_m2": -10.7, "asymmetry": 0.44, "isotope": "17O", "quadrupole_coupling_size_MHz": 6.61, "highest_NQR_line_MHz": 1.91}, "O4": {"Vzz_1e21_V_per_m2": -10.4, "asymmetry": 0.18, "isotope": "17O", "quadrupole_coupling_size_MHz": 6.46, "highest_NQR_line_MHz": 1.92}, "O5": {"Vzz_1e21_V_per_m2": -10.8, "asymmetry": 0.28, "isotope": "17O", "quadrupole_coupling_size_MHz": 6.68, "highest_NQR_line_MHz": 1.97}, "F1": {"Vzz_1e21_V_per_m2": 7.27, "asymmetry": 0.99}, "F2": {"Vzz_1e21_V_per_m2": -6.94, "asymmetry": 0.53}, "F3": {"Vzz_1e21_V_per_m2": -8.19, "asymmetry": 0.58}, "F4": {"Vzz_1e21_V_per_m2": -8.22, "asymmetry": 0.69}, "F5": {"Vzz_1e21_V_per_m2": -8.0, "asymmetry": 0.8}, "F6": {"Vzz_1e21_V_per_m2": 8.83, "asymmetry": 0.85}, "F7": {"Vzz_1e21_V_per_m2": 8.27, "asymmetry": 0.98}}}, "structure": {"cell": {"a": 4.689, "b": 5.671, "c": 7.699, "alpha": 86.88, "beta": 88.57, "gamma": 85.44}, "sites": [["Mn", "1a", 0, 0, 0], ["Mn", "1a", 0.0078, 0.3682, 0.6785], ["Mn", "1a", 0.4431, 0.5147, 0.9956], ["Mn", "1a", 0.4818, 0.8445, 0.672], ["Mn", "1a", 0.5236, 0.1836, 0.3335], ["Mn", "1a", 0.9776, 0.6975, 0.3316], ["O", "1a", 0.1805, 0.7157, 0.1063], ["O", "1a", 0.1943, 0.0629, 0.7746], ["O", "1a", 0.2794, 0.5538, 0.7754], ["O", "1a", 0.7895, 0.6531, 0.5642], ["O", "1a", 0.8061, 0.9785, 0.2262], ["F", "1a", 0.1967, 0.4054, 0.4208], ["F", "1a", 0.2823, 0.2145, 0.1124], ["F", "1a", 0.304, 0.9021, 0.4458], ["F", "1a", 0.6717, 0.4889, 0.2112], ["F", "1a", 0.6838, 0.8082, 0.8918], ["F", "1a", 0.7161, 0.1697, 0.5736], ["F", "1a", 0.7622, 0.3, 0.9145]], "relaxed_in": "r²SCAN+U (U = 1.7 eV on Mn)", "starting_structure": "a calculated one from the Materials Project"}, "ground_state": {"method": "r²SCAN+U", "program": "dft", "energy_above_hull_meV_per_atom": 55, "magnetic_order": "ferromagnetic"}, "notes_on_the_results": {"notes": ["By Löwdin's projections, Mn1's d orbitals hold 4.99 electrons, and dxy + dx²−y² − (dxz + dyz)/2 − dz² is +0.14, with z along the axis of Vzz; Mn3's d orbitals hold 4.98 electrons, and dxy + dx²−y² − (dxz + dyz)/2 − dz² is −0.29, with z along the axis of Vzz; Mn6's d orbitals hold 5.00 electrons, and dxy + dx²−y² − (dxz + dyz)/2 − dz² is +0.13, with z along the axis of Vzz. These counts move charge from anions to cations, so they compare only between sites with like neighbours, and to about 0.03 electron. A positive imbalance makes Vzz more positive, but uneven p orbitals, which aren't counted, often outweigh it.", "Where the asymmetry is near 1, Vzz's sign and axis say little.", "The remaining notes are on the crystal's structure and ground state.", "Another structure of this formula, one from the Materials Project in space group C2, lies 18 meV per atom below the crystal.", "The electrons with a U may settle in several states, and this is the lowest that a search found in this cell."]}, "run_times": {"this_property": ["r²SCAN+U single point with electric field gradients (18 atoms, 192 k-points, spin-polarised): 2.9 min on 16 vCPUs (Intel Xeon).", "r²SCAN+U single point (18 atoms, 192 k-points, spin-polarised): 3.1 min on 16 vCPUs (Intel Xeon).", "Together these used 95 vCPU-minutes."]}}